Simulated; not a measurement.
{"formula": "BaPdAg2", "space_group": "Cmcm", "property": "orbital make-up of the electronic states", "method": {"name": "r²SCAN, with Löwdin's projections of the states", "program": "our DFT code", "known_error": "In our tests on 61 crystals, our DFT code and VASP agreed within 0.05 eV on a centre and 1 point on a share nine times in ten, but another choice of orbitals often changes a share by 10 to 60% of itself, and typically moves a centre by 0.1 eV, or by 0.3 for an early metal's d and 0.7 for a metal's p."}, "notes": ["Our DFT code projects the states on free atoms' orbitals, made orthogonal by Löwdin's method, and our own script averages over energy, so counts and shares are approximate.", "A shell's centre is the mean energy of the middle 80% of its filled states, over all its element's atoms, and its marks are the means around their 10% and 90% points. Its count includes its share of the bonds, so a formally empty shell has one too.", "Energies are from the Fermi level, and states are counted down to −12 eV, or −17 for Ba 5p. A shell may have gaps between its marks, so its centre is a mean and needn't be a level. Weight in a distant band can pull a mark far out, and the centre too.", "Densities of states are of both spins, and are converged to about 5%, except beside narrow peaks and in dips. Those at the Fermi level are averaged over about 0.1 eV, so beside a steep edge they take in its tail.", "The empty d shell of Ba is projected on for the shares, and not for the counts.", "The d shell of Ba is wide enough to take in part of the neighbours' states, so its weight at the Fermi level can be too high.", "These states are calculated without spin–orbit coupling, which would split Ba 5p."], "caution": "Some of these results are doubtful; see the notes after them.", "structure": {"cell": {"a": 4.534, "b": 11.057, "c": 7.935}, "sites": [["Ba", "4c", 0, 0.0568, 0.25], ["Pd", "4c", 0, 0.7788, 0.25], ["Ag", "8f", 0, 0.3287, 0.0629]], "relaxed_in": "r²SCAN", "starting_structure": "a calculated one from the Alexandria database"}, "values": {"filled_shells": {"Ba 5p": {"electrons_per_atom": 6.0, "centre_eV": -13.9, "lower_mark_eV": -14.1, "upper_mark_eV": -13.8}, "Pd 4d": {"electrons_per_atom": 9.6, "centre_eV": -2.43, "lower_mark_eV": -4.5, "upper_mark_eV": -1.6}, "Ag 4d": {"electrons_per_atom": 9.9, "centre_eV": -4.66, "lower_mark_eV": -5.4, "upper_mark_eV": -3.4}}, "states_at_the_fermi_level_per_eV_per_atom": 0.33, "mean_states_per_eV_per_atom_in_ranges_from_the_fermi_level": {"−1.5 to 0 eV": 0.35, "−0.3 to 0 eV": 0.34, "0 to 0.3 eV": 0.36, "0 to 1.5 eV": 0.46}, "shares_at_the_fermi_level_percent": {"Ba 5d": 39, "Pd 4d": 13, "Ag 4d": 5, "the rest": 44}, "states_at_the_fermi_level_per_eV_per_atom_of_its_element": {"Ba 5d": 0.51, "Pd 4d": 0.17, "Ag 4d": 0.031}}, "ground_state": {"method": "r²SCAN", "program": "our DFT code", "energy_above_hull_meV_per_atom": 57, "magnetic_order": "none"}, "notes_on_the_results": {"notes": ["Within 1.5 eV of the Fermi level the density of states, per eV and atom and averaged over about 0.1 eV, is highest (0.55) at +1.45 eV. Within 1.5 eV of the Fermi level it is lowest (0.19) at −1.20 eV.", "The rest of the states lies in shells that aren't named, such as most elements' outer s, or in no orbital, as between the atoms. At the Fermi level it is so large that the named shells are a poor description. Most metals' empty p shells aren't projected on, so their neighbours' counts and shares take in part of that weight."]}, "run_times": {"this_property": ["Our DFT code, r²SCAN single point with density of states, 2 runs (8 atoms, 405 k-points, 2,304-point k-mesh for the density of states): 24 to 38 s each on 16 vCPUs (AMD EPYC).", "Of these, the runs added for the analysis of the shells (methods run: r²SCAN) used 10 vCPU-minutes.", "Of these, the runs added for the analysis of the Fermi level (methods run: r²SCAN) used 6.4 vCPU-minutes.", "A calculation may also rest on runs that weren't added for it."]}}